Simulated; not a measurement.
{"formula": "Sr3ZrF10", "space_group": "Cmcm", "property": "electronic permittivity and Born charges", "method": {"name": "HSE06 perturbation theory, with the ions held, on the structure from r²SCAN", "program": "dft", "known_error": "In our tests of HSE06 on 19 crystals without moments, the electronic permittivity was typically 2% from the measured one, and at worst 35% too low."}, "notes": ["The indices and the reflectance, at normal incidence, hold well below the gap and above the vibrations, and the polarisability is by Clausius and Mossotti's relation. A single permittivity is a mean over directions, and the single index and the reflectance follow from the mean electronic permittivity. The principal indices are listed lowest first, and the birefringence is their spread.", "Tensors have x along a and y in the plane of a and b, and a Born tensor is that of the atom at its site's listed position, with a row for each direction of the field. An element's sites are numbered in the structure's order.", "The remaining notes are on the crystal's structure and ground state.", "The gap of a halide in r²SCAN is typically 25 to 35% too narrow, by our tests."], "caution": "Some of these results are doubtful; see the notes after them.", "values": {"electronic_permittivity": 2.3, "refractive_index": 1.52, "principal_refractive_indices": [1.501, 1.518, 1.528], "birefringence": 0.026, "reflectance_below_the_gap": 0.042, "electronic_polarisability_Å3_per_formula_unit": 13.9, "electronic_permittivity_tensor": [[2.3, 0, 0], [0, 2.25, 0], [0, 0, 2.33]], "born_charges_e": [{"site": "Sr1", "mean": 2.48, "tensor": [[2.39, 0, 0], [0, 2.46, 0], [0, 0, 2.6]]}, {"site": "Sr2", "mean": 2.51, "tensor": [[2.63, -0.09, 0], [0.03, 2.43, 0], [0, 0, 2.47]]}, {"site": "Zr", "mean": 4.49, "tensor": [[4.41, 0, 0], [0, 4.22, 0], [0, 0, 4.84]]}, {"site": "F1", "mean": -1.24, "tensor": [[-1.29, 0, 0], [0, -1.21, -0.06], [0, -0.02, -1.23]]}, {"site": "F2", "mean": -1.18, "tensor": [[-1.02, 0, 0], [0, -0.91, -0.36], [0, -0.43, -1.61]]}, {"site": "F3", "mean": -1.19, "tensor": [[-1.38, 0.48, 0], [0.47, -1.25, 0], [0, 0, -0.93]]}, {"site": "F4", "mean": -1.19, "tensor": [[-1.17, 0.26, 0.16], [0.26, -1.2, -0.25], [0.17, -0.23, -1.21]]}]}, "structure": {"cell": {"a": 10.435, "b": 12.661, "c": 5.857}, "sites": [["Sr", "4c", 0, 0.1083, 0.25], ["Sr", "8g", 0.2162, 0.3911, 0.25], ["Zr", "4c", 0, 0.6822, 0.25], ["F", "8e", 0.1367, 0, 0], ["F", "8f", 0, 0.3989, 0.0486], ["F", "8g", 0.1693, 0.5924, 0.25], ["F", "16h", 0.1222, 0.2248, 0.5304]], "relaxed_in": "r²SCAN", "starting_structure": "a guess, made by putting other elements into another crystal's structure, and relaxing or resizing it with learned potentials"}, "ground_state": {"method": "r²SCAN", "program": "dft", "energy_above_hull_meV_per_atom": 2, "magnetic_order": "none"}, "notes_on_the_results": {"notes": ["The structure's stability wasn't tested in HSE06. In r²SCAN a vibration at Γ is imaginary, at 56i cm⁻¹."]}, "run_times": {"this_property": ["HSE06 single point (28 atoms, 8 k-points): 15 s on 16 vCPUs (Intel Xeon).", "HSE06 DFPT permittivity and Born charges with their ground state (28 atoms, 8 k-points, further k-points of its own for the field's response): 97 s on 16 vCPUs (Intel Xeon).", "Together these used 30 vCPU-minutes."]}}